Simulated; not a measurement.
{"formula": "Mg4ZrZn5", "space_group": "P4/mmm", "property": "electric field gradients and quadrupole couplings", "method": {"name": "r²SCAN", "program": "dft", "known_error": "In our tests on 74 crystals, 83 quadrupole couplings of various elements lay typically 10% from the measured ones, and within 25% four times in five, though small ones can be far off."}, "notes": ["The gradients are for atoms at rest. Vzz is the tensor's principal value of largest size. A coupling is the size of eQVzz/h, for the isotope's tabulated quadrupole moment Q (Stone, IAEA, INDC(NDS)-0833, 2021). A site's number counts its element's sites in the structure's order."], "caution": "Some of these results are doubtful; see the notes after them.", "values": {"sites": {"Mg1": {"Vzz_1e21_V_per_m2": -0.13, "asymmetry": 0.0, "isotope": "25Mg", "quadrupole_coupling_size_MHz": 0.645, "highest_NQR_line_MHz": 0.194}, "Mg2": {"Vzz_1e21_V_per_m2": 0.05, "asymmetry": 0.0, "isotope": "25Mg", "quadrupole_coupling_size_MHz": 0.247, "highest_NQR_line_MHz": 0.074}, "Zr": {"Vzz_1e21_V_per_m2": 4.48, "asymmetry": 0.0, "isotope": "91Zr", "quadrupole_coupling_size_MHz": 19.0, "highest_NQR_line_MHz": 5.71}, "Zn1": {"Vzz_1e21_V_per_m2": 0.75, "asymmetry": 0.0, "Vzz_axis": "along c", "isotope": "67Zn", "quadrupole_coupling_size_MHz": 2.22, "highest_NQR_line_MHz": 0.666}, "Zn2": {"Vzz_1e21_V_per_m2": 0.42, "asymmetry": 0.0, "Vzz_axis": "along c", "isotope": "67Zn", "quadrupole_coupling_size_MHz": 1.25, "highest_NQR_line_MHz": 0.374}, "Zn3": {"Vzz_1e21_V_per_m2": -1.07, "asymmetry": 0.0, "Vzz_axis": "along c", "isotope": "67Zn", "quadrupole_coupling_size_MHz": 3.17, "highest_NQR_line_MHz": 0.95}}}, "structure": {"cell": {"a": 3.223, "c": 16.802}, "sites": [["Mg", "2g", 0, 0, 0.2037], ["Mg", "2g", 0, 0, 0.4014], ["Zr", "1a", 0, 0, 0], ["Zn", "1d", 0.5, 0.5, 0.5], ["Zn", "2h", 0.5, 0.5, 0.1064], ["Zn", "2h", 0.5, 0.5, 0.3022]], "relaxed_in": "r²SCAN", "starting_structure": "a calculated one from the Alexandria database"}, "ground_state": {"method": "r²SCAN", "program": "dft", "energy_above_hull_meV_per_atom": 68, "magnetic_order": "none"}, "notes_on_the_results": {"notes": ["At Mg1, Mg2 and Zr, a coarser mesh of k-points may change the gradient by up to a quarter, or by 0.04 × 10²¹ V/m² where it is small."]}, "run_times": {"this_property": ["r²SCAN single point with electric field gradients, 2 runs (10 atoms): 8 s (1,176 k-points) and 15 s (2,352 k-points) on 16 vCPUs (AMD EPYC)."]}}